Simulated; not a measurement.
{"formula": "Pd4Cu5", "space_group": "I4/mmm", "property": "electric field gradients and quadrupole couplings", "method": {"name": "r²SCAN", "program": "our DFT code", "known_error": "In our tests on 74 crystals, 83 quadrupole couplings of various elements lay typically 10% from the measured ones, and within 25% four times in five, though small ones can be far off."}, "notes": ["The gradients are for atoms at rest. Vzz is the tensor's principal value of largest size. A coupling is the size of eQVzz/h, for the isotope's tabulated quadrupole moment Q (Stone, IAEA, INDC(NDS)-0833, 2021). A site's number counts its element's sites in the structure's order.", "The gradient at Pd is what is left of large parts that cancel. In our repeats of gradients over 0.3 × 10²¹ V/m² that passed our other checks, our DFT code's and VASP's sizes differed by over a quarter at 3 of 36 sites of Pd and 12 of 55 of Pt."], "caution": "Some of these results are doubtful; see the notes after them.", "structure": {"cell": {"a": 8.059, "c": 3.64}, "sites": [["Pd", "8h", 0.3341, 0.3341, 0], ["Cu", "2a", 0, 0, 0], ["Cu", "8i", 0.3403, 0, 0]], "relaxed_in": "r²SCAN", "starting_structure": "a calculated one from the Alexandria database"}, "values": {"sites": {"Pd": {"Vzz_1e21_V_per_m2": -1.36, "asymmetry": 0.79, "isotope": "105Pd", "quadrupole_coupling_size_MHz": 21.7, "highest_NQR_line_MHz": 5.93}, "Cu1": {"Vzz_1e21_V_per_m2": -1.66, "asymmetry": 0.0, "Vzz_axis": "along c", "isotope": "63Cu", "quadrupole_coupling_size_MHz": 8.84, "highest_NQR_line_MHz": 4.42}, "Cu2": {"Vzz_1e21_V_per_m2": 0.96, "asymmetry": 0.57, "Vzz_axis": "at right angles to c (towards a neighbouring Cu)", "isotope": "63Cu", "quadrupole_coupling_size_MHz": 5.12, "highest_NQR_line_MHz": 2.69}}}, "ground_state": {"method": "r²SCAN", "program": "our DFT code", "energy_above_hull_meV_per_atom": 42, "magnetic_order": "none"}, "notes_on_the_results": {"notes": ["By Löwdin's projections, Cu1's d orbitals hold 9.77 electrons, and dxy + dx²−y² − (dxz + dyz)/2 − dz² is +0.01, with z along the axis of Vzz; Cu2's d orbitals hold 9.79 electrons, and dxy + dx²−y² − (dxz + dyz)/2 − dz² is 0.00, with z along the axis of Vzz. These counts move charge from anions to cations, so they compare only between sites with like neighbours, and to about 0.03 electron. A positive imbalance makes Vzz more positive, but uneven p orbitals, which aren't counted, often outweigh it.", "At Pd, a coarser mesh of k-points may change the gradient by up to a quarter, or by 0.04 × 10²¹ V/m² where it is small.", "The remaining notes are on the crystal's structure and ground state.", "Another structure of this formula, one from Alexandria in space group Immm, lies 12 meV per atom below the crystal."]}, "run_times": {"this_property": ["Our DFT code, r²SCAN single point with electric field gradients (9 atoms, 3,993 k-points): 44 s on 16 vCPUs (Intel Xeon).", "Our DFT code, r²SCAN single point with electric field gradients (9 atoms, 1,536 k-points): 54 s on 4 vCPUs (Intel Xeon).", "Our DFT code, r²SCAN single point (9 atoms, 1,029 k-points): 61 s on 4 vCPUs (Intel Xeon).", "Together these used 19 vCPU-minutes."]}}